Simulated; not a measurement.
{"formula": "Y3Co4Si4", "space_group": "I-43m", "property": "plasma frequency and Fermi velocity", "method": {"name": "r²SCAN", "program": "The DFT code and BoltzTraP2 26.3.1", "known_error": "In our tests on 28 metals, its plasma frequencies missed the measured ones by 13% in the median and were mostly too high, most of all in the magnets Fe and FeSn, at 1.7 and 2.6 times the measured."}, "notes": ["BoltzTraP2 interpolated the bands from 70 irreducible k-points. The sums over the Fermi surface are at 300 K, without spin–orbit coupling. The plasma frequency is Drude's, unscreened. All electrons are taken to have one mean free path λ, which isn't calculated. Correlations that make electrons heavier are left out.", "These are the figures of the magnetic order that is given, and can change much with that order.", "The remaining notes are on the crystal's structure and ground state.", "r²SCAN puts the magnetic metals Cr, Fe and Co too low in energy beside many of their compounds, so one that has been made can seem unstable, most of all where that element is among its competing phases.", "r²SCAN can give a metal moments that are too large, or that the real one lacks, and can choose the wrong order."], "structure": {"cell": {"a": 7.085}, "sites": [["Y", "6b", 0, 0.5, 0.5], ["Co", "8c", 0.1319, 0.1319, 0.1319], ["Si", "8c", 0.3124, 0.3124, 0.3124]], "relaxed_in": "r²SCAN", "starting_structure": "a calculated one from the Alexandria database"}, "values": {"plasma_frequency_eV": 2.1, "rms_fermi_velocity_1e5_m_per_s": 2.62, "resistivity_times_mean_free_path_1e-16_ohm_m2": 31.2}, "ground_state": {"method": "r²SCAN", "program": "dft", "energy_above_hull_meV_per_atom": 51, "magnetic_order": "antiferromagnetic"}, "notes_on_the_results": {"notes": ["On their own k-mesh, these sums have 0.40 states per eV and atom at the Fermi level."]}, "run_times": {"this_property": ["r²SCAN single point with band energies, 5 runs (22 atoms, 256 k-points, spin-polarised): from 23 s (bands at 19 k-points) to 4.5 min (bands at 320 k-points) on 16 vCPUs (Intel Xeon), summing to 10 min.", "BoltzTraP2, band interpolation and Boltzmann transport, 3 runs (22 atoms, 10 bands): from 2 s (19 irreducible k-points) to 4 s (70 irreducible k-points) on 4 vCPUs (AMD EPYC), summing to 9 s.", "Together these used 2.7 vCPU-hours."]}}